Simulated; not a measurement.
{"series": "Guests making the same hops into vacancies of amorphous Ta₄N, in which only the guest changes", "guest": "Zn", "host": "amorphous Ta₄N", "what": "One Zn atom on a site of Ta, hopping into a vacancy of that site's element beside it. A real glass needn't diffuse by vacancies, which can close up, above all when it's warm.", "method": "Plane-wave PAW DFT in our DFT code, in neutral cells at the host's own lattice, with a Gaussian smearing of 0.1 eV and no vibrational terms. r²SCAN relaxed the atoms to about 0.025 eV/Å, and ran climbing-image elastic bands to 0.06, at the one k-point (¼, ¼, ¼) and without the program's default test that a top has only one unstable direction. Its energies are single points with a search for lower electronic states, on a shifted 2×2×2 mesh, with a smooth cutoff centred on 510 eV, and are extrapolated to no smearing. PBEsol and RPBE have the same structures, scaled to the host's volume in that functional, with no relaxation or search of their own, so a very low barrier can come out negative. They start from r²SCAN's state, or for a foreign guest from V to Ni afresh, with a moment on it.", "search": "The learned potential PET-MAD-S 1.6 tried 24 random vacancies, each with up to three of its nearest like atoms. 21 stayed open at both ends of a hop with a barrier, and each took its easiest such hop. r²SCAN ran 12 of them for the host's own atom, and these are among those that it confirmed. So they aren't a fair sample of all its sites, and probably favour that atom over a guest. A guest starts from that atom's band. The potential also relaxed three bowed paths for it, and r²SCAN ran the lowest that went another way, if that was about as low. Other neighbours' hops, and the vacancy's way back round the guest, weren't tried.", "definitions": "The substitution energy is that of exchanging a host atom for the guest, with both elements as reservoirs. It and the binding count from any lower state to which the host relaxed once its atom was put back (host_settled_by_eV). A vacancy's formation energy is against its own element too. The binding is positive where the guest makes the vacancy cheaper to form. The barrier is the path's top over its start. The activation over the host's own atom is the guest's barrier, less that atom's on the same hop and less the binding. An element's reference is its crystal, relaxed in each functional: hexagonal close-packed Zn; body-centred cubic Ta. A rate is (kT/h) exp(−barrier/kT), with that prefactor assumed, for a guest that is already at the start. It ignores the hop back, and so is no rate of diffusion. Neighbours lie within 0.45 Å of the sum of the two covalent radii. Charges and volumes are Bader's, and are null where the program warned of unstable basins at or beside the guest, and for Be, whose charges proved erratic. Moments are Hirshfeld's, and in a host that is otherwise no magnet a small one on the cell alone may be an artefact. atoms_near lists those within 3.6 Å of the guest, by their x, y and z from it in Å. band is at the one k-point, and gives each image's distance of the guest from its start in Å, and its energy in eV. Of the other bands, an unfinished one was usually stopped as too high, so its top is no saddle, and one to no well ends under 0.05 eV below its top. band's_warnings are the program's own codes. estimated_change_at_a_relaxed_volume_eV comes from the pressures and the bulk modulus, and isn't included in any value.", "lab_check": "This sort of host hasn't been checked. In metallic glasses, changes between guests in the main method's mean activation over the host's own atom missed those in measured activation energies of diffusion by 105% of their size.", "known_errors": "Sites differ, and one guest's barriers in one host scatter by a median 60% of their mean. A missed path leaves a barrier too high. Twice as many bowed paths from another seed moved 48 barriers by a mean of 0.000 eV (0.0% of their mean size). Going from the one k-point to the mesh moved 1309 barriers of voids and vacancies by a mean of 0.05 eV (5% of their mean size), and a 3×3×3 mesh then moved 16 voids' barriers by a mean of 0.02 eV (1% of their mean size). VASP's r²SCAN, on the same structures, differed from 23 barriers by a mean of 0.005 eV (0.5% of their mean size). The test of a top's order left 13 voids' barriers unchanged, 12 of them in metallic glasses. Three more, in trial cells of nitrides, gave no comparison, as the repeat found a lower start. No larger cell was tried.", "the_host": {"cells": "3 periodic cells with no surface, chosen from four or five for a low energy and no strong Bragg peak, though so small a cell can be partly ordered or demixed. Learned potentials quenched them from the melt (NEP89, under 1 GPa, at about 200 K/ps; PET-MAD-S 1.6 at about 300 K/ps), with springs to keep hot anions from pairing. The learned PET-MAD-S 1.6 annealed each briefly and kept whichever of 650 or more local disturbances, swaps of unlike atoms among them, lowered it, and r²SCAN relaxed it to about zero stress. Such a glass can still settle further, and a deposited film can be more porous, less pure or crystalline.", "atoms_in_a_cell": {"N": 20, "Ta": 80}, "in_r²SCAN_without_spin": {"density_g_cm3": 15.5, "one_cell's_rough_bulk_modulus_GPa": 220, "states_at_the_Fermi_level_per_eV_and_atom": 0.56, "mean_Bader_charges_e": {"N": -1.79, "Ta": 0.45}}}, "over_the_hops": {"on_Ta_sites": {"substitution_energy_eV": {"count": 4, "mean": {"r²SCAN": 0.91, "PBEsol": 0.93, "RPBE": 0.88}, "r²SCAN's_range": [0.6, 1.36], "r²SCAN's_standard_error": 0.16, "methods'_agreement_beyond_0.05_eV": {"on_each_member's_sign": {"agree": 4, "disagree": 0}, "on_each_pair's_order": {"agree": 4, "disagree": 0, "too_close_to_tell": 2}}}, "binding_to_the_vacancy_eV": {"count": 3, "mean": {"r²SCAN": 0.05, "PBEsol": 0.01, "RPBE": 0.03}, "r²SCAN's_range": [-0.67, 0.68], "r²SCAN's_standard_error": 0.39, "methods'_agreement_beyond_0.05_eV": {"on_each_member's_sign": {"agree": 3, "disagree": 0}, "on_each_pair's_order": {"agree": 3, "disagree": 0}}}, "barrier_eV": {"count": 4, "mean": {"r²SCAN": 0.42, "PBEsol": 0.39, "RPBE": 0.38}, "r²SCAN's_range": [0.15], "r²SCAN's_standard_error": 0.14, "methods'_agreement_beyond_0.05_eV": {"on_each_member's_sign": {"agree": 4, "disagree": 0}, "on_each_pair's_order": {"agree": 5, "disagree": 0, "too_close_to_tell": 1}}}, "activation_over_the_host's_own_atom_eV": {"count": 3, "mean": {"r²SCAN": -0.46, "PBEsol": -0.39, "RPBE": -0.46}, "r²SCAN's_range": [-0.72], "r²SCAN's_standard_error": 0.18, "methods'_agreement_beyond_0.05_eV": {"on_each_member's_sign": {"agree": 3, "disagree": 0}, "on_each_pair's_order": {"agree": 3, "disagree": 0}}}}}, "hops": [{"hop": 1, "cell": 1, "between_sites_of": "Ta", "barrier_eV": {"PBEsol": 0.71, "RPBE": 0.83}, "end_over_start_eV": {"r²SCAN": 0.2, "PBEsol": 0.11, "RPBE": 0.22}, "substitution_energy_eV": {"r²SCAN": 1.36, "PBEsol": 1.38, "RPBE": 1.23}, "binding_to_the_vacancy_eV": {"r²SCAN": -0.67, "PBEsol": -0.68, "RPBE": -0.58}, "activation_over_the_host's_own_atom_eV": {"PBEsol": -0.08, "RPBE": -0.1}, "barrier_of_the_host's_own_atom_eV": {"r²SCAN": 1.56, "PBEsol": 1.47, "RPBE": 1.51}, "vacancy's_formation_energy_with_no_guest_eV": {"r²SCAN": 3.41, "PBEsol": 3.53, "RPBE": 2.99}, "log10_of_the_hop's_rate_per_s": {"100 °C": {"r²SCAN": 2.6, "PBEsol": 3.4, "RPBE": 1.7, "spread": 1.7}, "400 °C": {"r²SCAN": 7.4, "PBEsol": 7.9, "RPBE": 7.0, "spread": 0.9}}, "in_r²SCAN": {"with_no_vacancy": {"distance_from_the_site_Å": 0.4, "neighbours": {"Ta": {"count": 10, "shortest_Å": 2.7, "mean_Å": 2.99}}, "charge_e": -0.36, "volume_Å³": 16.1, "moment_μB": 0.0}, "at_the_start": {"neighbours": {"Ta": {"count": 8, "shortest_Å": 2.76, "mean_Å": 2.94}}, "charge_e": -0.2, "volume_Å³": 16.5, "moment_μB": 0.0, "atoms_near": "N -2.01 0.99 -1.08; Ta 1.84 -2.05 -0.04; Ta 1.22 2.45 0.36; Ta -0.62 1.41 2.31; Ta -0.13 -1.79 2.22; N -0.44 -0.90 -2.79; Ta 2.68 0.70 -1.26; Ta -3.00 0.29 0.62; Ta -1.48 2.72 -0.07; Ta 2.58 0.17 1.79; Ta -1.67 -2.92 0.35; Ta -2.39 -0.60 -2.34; Ta -0.48 -2.86 -2.12"}, "at_the_top": {"neighbours": {"N": {"count": 2, "shortest_Å": 2.11, "mean_Å": 2.13}, "Ta": {"count": 6, "shortest_Å": 2.69, "mean_Å": 2.98}}, "charge_e": 0.52, "volume_Å³": 14.0, "moment_μB": 0.0, "atoms_near": "N -2.02 -0.04 0.60; N -0.40 -1.83 -1.06; N 1.84 -0.05 -1.57; Ta 1.20 1.34 2.00; Ta 2.78 -0.34 0.37; Ta -1.53 1.76 1.66; Ta -2.44 -1.64 -0.68; Ta 1.65 -2.21 -1.42; Ta 2.35 2.02 -1.32; Ta 0.29 3.37 -0.37"}, "moving_most_across_the_top": "the guest", "at_the_end": {"neighbours": {"N": {"count": 1, "shortest_Å": 2.31, "mean_Å": 2.31}, "Ta": {"count": 9, "shortest_Å": 2.75, "mean_Å": 2.97}}, "charge_e": -0.02, "volume_Å³": 15.3, "moment_μB": 0.0}, "jump_Å": 3.4, "neighbours_left_behind": 7, "other_atoms_that_moved_over_1_Å": [], "band": [[0.0, 0.0], [0.6, 0.27], [1.3, 0.64], [1.9, 0.77], [2.5, 0.66], [3.0, 0.38], [3.4, 0.17]], "moved_with_spin": false, "rise_in_the_cell's_pressure_from_start_to_top_GPa": -0.18, "estimated_change_at_a_relaxed_volume_eV": {"barrier": 0.0}}}, {"hop": 2, "cell": 1, "between_sites_of": "Ta", "no_binding": "The guest's places with and without the vacancy are 1.4 Å apart, so the difference between two sites might count as binding.", "doubts": ["At the start, the guest lies over 1 Å from its place in the hop of the host's own atom."], "barrier_eV": {"r²SCAN": 0.15, "PBEsol": 0.11}, "end_over_start_eV": {"r²SCAN": 0.04, "PBEsol": 0.06, "RPBE": 0.08}, "substitution_energy_eV": {"r²SCAN": 0.9, "PBEsol": 0.93, "RPBE": 0.88}, "barrier_of_the_host's_own_atom_eV": {"r²SCAN": 0.37, "PBEsol": 0.37, "RPBE": 0.33}, "vacancy's_formation_energy_with_no_guest_eV": {"r²SCAN": 1.6, "PBEsol": 1.64, "RPBE": 1.47}, "log10_of_the_hop's_rate_per_s": {"100 °C": {"r²SCAN": 10.9, "PBEsol": 11.4, "RPBE": 11.2, "spread": 0.5}, "400 °C": {"r²SCAN": 12.0, "PBEsol": 12.3, "RPBE": 12.2, "spread": 0.3}}, "in_r²SCAN": {"with_no_vacancy": {"distance_from_the_site_Å": 0.4, "neighbours": {"Ta": {"count": 9, "shortest_Å": 2.6, "mean_Å": 2.9}}, "charge_e": -0.3, "volume_Å³": 15.0, "moment_μB": 0.0}, "at_the_start": {"neighbours": {"Ta": {"count": 8, "shortest_Å": 2.78, "mean_Å": 2.95}}, "charge_e": -0.18, "volume_Å³": 17.2, "moment_μB": 0.0, "atoms_near": "N -2.33 0.62 -1.34; Ta 2.43 1.13 0.72; Ta 2.28 -1.20 -1.10; Ta -0.67 -2.64 0.79; Ta 1.42 -1.22 2.15; Ta -2.51 -1.34 -0.81; Ta 0.29 1.42 2.61; Ta 0.35 3.12 0.27; N 0.02 2.63 -1.90; Ta -0.40 -2.10 -2.48; Ta 1.90 1.87 -2.20"}, "at_the_top": {"neighbours": {"Ta": {"count": 9, "shortest_Å": 2.64, "mean_Å": 2.99}}, "charge_e": -0.2, "volume_Å³": 17.2, "moment_μB": 0.0, "atoms_near": "Ta 1.02 1.43 1.97; Ta -0.05 -2.75 0.06; N -1.67 0.50 -2.17; Ta 2.07 -1.30 1.38; Ta -1.79 -1.47 -1.67; Ta -2.89 0.98 -0.47; Ta -0.33 -1.62 2.65; Ta 3.04 1.04 -0.05; Ta 0.99 3.03 -0.46; Ta -2.08 0.94 2.31; Ta 2.72 -1.28 -1.84"}, "moving_most_across_the_top": "the guest", "at_the_end": {"neighbours": {"Ta": {"count": 8, "shortest_Å": 2.68, "mean_Å": 2.79}}, "charge_e": -0.53, "volume_Å³": 17.5, "moment_μB": 0.0}, "jump_Å": 1.69, "neighbours_left_behind": 4, "other_atoms_that_moved_over_1_Å": [], "band": [[0.0, 0.0], [0.3, 0.03], [0.8], [1.0, 0.14], [1.2, 0.13], [1.5, 0.07], [1.7, 0.04]], "moved_with_spin": false, "rise_in_the_cell's_pressure_from_start_to_top_GPa": 0.1, "estimated_change_at_a_relaxed_volume_eV": {"barrier": 0.01}}}, {"hop": 3, "cell": 2, "between_sites_of": "Ta", "barrier_eV": {"r²SCAN": 0.52, "PBEsol": 0.53, "RPBE": 0.4}, "end_over_start_eV": {"r²SCAN": -0.38, "PBEsol": -0.3, "RPBE": -0.3}, "substitution_energy_eV": {"r²SCAN": 0.6, "PBEsol": 0.68, "RPBE": 0.58}, "binding_to_the_vacancy_eV": {"r²SCAN": 0.68, "PBEsol": 0.63, "RPBE": 0.6}, "activation_over_the_host's_own_atom_eV": {"r²SCAN": -0.72, "PBEsol": -0.66, "RPBE": -0.73}, "barrier_of_the_host's_own_atom_eV": {"r²SCAN": 0.56, "PBEsol": 0.56, "RPBE": 0.53}, "vacancy's_formation_energy_with_no_guest_eV": {"PBEsol": 4.45, "RPBE": 4.03}, "log10_of_the_hop's_rate_per_s": {"100 °C": {"r²SCAN": 5.8, "PBEsol": 5.7, "RPBE": 7.5, "spread": 1.8}, "400 °C": {"r²SCAN": 9.2, "PBEsol": 9.2, "RPBE": 10.1, "spread": 0.9}}, "in_r²SCAN": {"with_no_vacancy": {"distance_from_the_site_Å": 0.3, "neighbours": {"Ta": {"count": 10, "shortest_Å": 2.67, "mean_Å": 2.96}}, "charge_e": -0.48, "volume_Å³": 16.3, "moment_μB": 0.0}, "at_the_start": {"neighbours": {"N": {"count": 1, "shortest_Å": 2.19, "mean_Å": 2.19}, "Ta": {"count": 7, "shortest_Å": 2.64, "mean_Å": 2.84}}, "charge_e": -0.33, "volume_Å³": 17.4, "moment_μB": 0.0, "atoms_near": "N 1.89 0.28 1.06; Ta -1.81 0.39 -1.88; Ta 0.84 -0.64 2.58; Ta 0.63 1.84 -2.07; Ta 2.73 0.31 -0.83; Ta -2.09 -1.15 1.65; Ta -0.17 -2.90 0.21; Ta -1.12 1.45 2.29; N -0.17 2.81 1.09; Ta -1.57 2.98 -0.46"}, "at_the_top": {"neighbours": {"Ta": {"count": 6, "shortest_Å": 2.61, "mean_Å": 2.88}}, "charge_e": -0.26, "volume_Å³": 18.1, "moment_μB": 0.0, "atoms_near": "Ta -2.06 1.24 -1.01; Ta -0.33 -2.28 1.34; N 0.84 -2.46 -0.85; Ta 2.59 1.04 0.11; Ta 0.39 2.62 -1.04; N 1.85 1.05 2.00; Ta 2.49 -1.77 0.21; Ta 0.66 0.03 3.24; Ta -2.84 -1.85 0.02; Ta -2.27 -0.46 2.66; Ta -2.08 -0.90 -2.75"}, "moving_most_across_the_top": "the guest", "at_the_end": {"neighbours": {"N": {"count": 1, "shortest_Å": 2.25, "mean_Å": 2.25}, "Ta": {"count": 10, "shortest_Å": 2.87, "mean_Å": 3.04}}, "charge_e": -0.04, "volume_Å³": 15.8, "moment_μB": 0.0}, "jump_Å": 2.71, "neighbours_left_behind": 5, "other_atoms_that_moved_over_1_Å": [], "band": [[0.0, 0.0], [0.3, 0.11], [0.8, 0.37], [1.2, 0.5], [1.6, 0.36], [2.1, -0.08], [2.5, -0.32], [2.7, -0.39]], "moved_with_spin": false, "rise_in_the_cell's_pressure_from_start_to_top_GPa": 0.25, "estimated_change_at_a_relaxed_volume_eV": {"barrier": 0.0}}}, {"hop": 4, "cell": 3, "between_sites_of": "Ta", "barrier_eV": {"r²SCAN": 0.24, "PBEsol": 0.2, "RPBE": 0.17}, "end_over_start_eV": {"r²SCAN": -1.53, "PBEsol": -1.64, "RPBE": -1.58}, "substitution_energy_eV": {"r²SCAN": 0.77, "PBEsol": 0.72, "RPBE": 0.83}, "binding_to_the_vacancy_eV": {"r²SCAN": 0.14, "PBEsol": 0.07, "RPBE": 0.08}, "activation_over_the_host's_own_atom_eV": {"r²SCAN": -0.53, "PBEsol": -0.43, "RPBE": -0.55}, "barrier_of_the_host's_own_atom_eV": {"r²SCAN": 0.63, "PBEsol": 0.56, "RPBE": 0.64}, "vacancy's_formation_energy_with_no_guest_eV": {"r²SCAN": 2.87, "PBEsol": 2.98, "RPBE": 2.57}, "log10_of_the_hop's_rate_per_s": {"100 °C": {"r²SCAN": 9.6, "PBEsol": 10.2, "RPBE": 10.6, "spread": 1.0}, "400 °C": {"r²SCAN": 11.3, "PBEsol": 11.7, "RPBE": 11.9, "spread": 0.6}}, "in_r²SCAN": {"with_no_vacancy": {"distance_from_the_site_Å": 0.3, "neighbours": {"N": {"count": 2, "shortest_Å": 2.05, "mean_Å": 2.12}, "Ta": {"count": 9, "shortest_Å": 2.61, "mean_Å": 2.79}}, "charge_e": -0.33, "volume_Å³": 13.3, "moment_μB": 0.0}, "at_the_start": {"neighbours": {"N": {"count": 2, "shortest_Å": 2.04, "mean_Å": 2.07}, "Ta": {"count": 8, "shortest_Å": 2.57, "mean_Å": 2.77}}, "charge_e": -0.19, "volume_Å³": 13.8, "moment_μB": 0.0, "atoms_near": "N 1.73 0.72 -0.80; N -0.96 -1.49 1.13; Ta 1.38 2.00 0.85; Ta 1.49 -1.08 -1.86; Ta -1.44 0.50 -2.18; Ta -0.67 0.16 2.57; Ta -2.64 -0.27 0.33; Ta -1.09 -2.35 -0.88; Ta -1.50 2.46 0.18; Ta 1.03 2.24 -2.28; N -2.52 1.07 1.97; Ta 0.76 -2.97 1.59; N -1.14 2.64 -2.05"}, "at_the_top": {"neighbours": {"N": {"count": 2, "shortest_Å": 2.06, "mean_Å": 2.09}, "Ta": {"count": 7, "shortest_Å": 2.58, "mean_Å": 2.84}}, "charge_e": 0.01, "volume_Å³": 15.5, "moment_μB": 0.0, "atoms_near": "N -1.65 -0.98 0.74; N 1.05 1.29 -1.31; Ta 0.88 -0.54 -2.36; Ta -1.27 0.69 2.17; Ta 0.72 2.49 0.37; Ta -1.65 -1.85 -1.26; Ta 0.19 -2.51 1.22; Ta -3.18 0.26 -0.08; Ta -1.91 1.03 -2.46; N 2.26 -2.30 1.26"}, "moving_most_across_the_top": "the guest", "at_the_end": {"neighbours": {"N": {"count": 1, "shortest_Å": 2.17, "mean_Å": 2.17}, "Ta": {"count": 9, "shortest_Å": 2.75, "mean_Å": 3.02}}, "charge_e": -0.09, "volume_Å³": 16.6, "moment_μB": 0.0}, "jump_Å": 3.19, "neighbours_left_behind": 9, "other_atoms_that_moved_over_1_Å": [], "band": [[0.0, 0.0], [0.4, 0.14], [0.9, 0.23], [1.3], [1.8, -0.19], [2.2, -0.77], [2.7, -1.34], [3.2, -1.59]], "moved_with_spin": false, "rise_in_the_cell's_pressure_from_start_to_top_GPa": -0.04, "estimated_change_at_a_relaxed_volume_eV": {"barrier": 0.0}}}], "run_times": ["r²SCAN relaxations and elastic bands in our DFT code, for a hop into a vacancy, 7 runs (99 atoms): 32 to 48 s each on one H100.", "searches for lower electronic states, and single points in r²SCAN, PBEsol and RPBE, in our DFT code, 6 runs (99 to 100 atoms): 51 to 147 s each on one H200.", "a search for paths on the learned potential PET-MAD-S 1.6, 4 runs (99 atoms): 324 to 640 s each on 4 vCPUs (AMD EPYC, Intel Xeon).", "searches for lower electronic states, and single points in r²SCAN, PBEsol and RPBE, in our DFT code, 9 runs (99 to 100 atoms): 51 to 162 s each on one H100.", "r²SCAN relaxations in our DFT code, of a guest on the host's site, 4 runs (100 atoms): 882 to 1,180 s each on 8 vCPUs (Intel Xeon).", "r²SCAN relaxations and elastic bands in our DFT code, for a hop into a vacancy (99 atoms): 36 s on one H200.", "r²SCAN relaxation of an element's crystal in our DFT code, 2 runs (1 to 2 atoms): 9 to 11 s each on 8 vCPUs (AMD EPYC).", "PBEsol relaxation of an element's crystal in our DFT code, 2 runs (1 to 2 atoms): 6 to 8 s each on 8 vCPUs (AMD EPYC).", "RPBE relaxation of an element's crystal in our DFT code, 2 runs (1 to 2 atoms): 7 to 9 s each on 8 vCPUs (AMD EPYC)."]}